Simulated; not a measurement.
{"formula": "Cd4Te3Se", "space_group": "P-43m", "property": "Pockels effect", "method": {"name": "r²SCAN perturbation theory for χ⁽²⁾, the Raman tensors and the Born charges, and r²SCAN+rVV10 finite displacements for the vibrations at Γ, in a clamped cell at 0 K and at low optical frequency", "program": "The DFT code, with our own scripts for combining those by Veithen, Gonze and Ghosez's formula", "known_error": "In our tests on three crystals whose gaps in r²SCAN are under 1.5 eV, CdSe's r was 0.9 times the measured one, GaAs's 1.4 times, and CuCl's had the wrong sign."}, "notes": ["r is in Voigt's notation, with x, y and z along a, b and c. Symmetry gives the entries that aren't listed, and all change sign in the inverted crystal.", "Each largest value is over all polarisations of the light and directions of the field. The field's sense, which isn't given, is the one that makes r positive, and its parts' signs follow that.", "A field E changes the refractive index n by −n³rE/2.", "A direction in square brackets is a lattice vector's.", "The values leave out spin–orbit coupling.", "The remaining notes are on the crystal's structure and ground state.", "Without spin–orbit coupling, a narrow gap in r²SCAN+rVV10 of a compound of Sb, Te, Hg or Tl can be too wide as well as too narrow.", "With spin–orbit coupling a gap in r²SCAN+rVV10 is usually too narrow, so it needn't be nearer the real one than the gap without."], "values": {"largest_r_pm_per_V": 5.91, "largest_n3r_pm_per_V": 117, "largest_n3r_over_the_permittivity_along_the_field_pm_per_V": 11.2, "of_the_largest_r": {"light_polarised": "along [111]", "field": "along [111]", "electrons_part_pm_per_V": 5.16, "ions_part_pm_per_V": 0.75, "clamped_permittivity_along_the_field": 10.5, "vibrations_that_give_most": [{"frequency_cm-1": 144, "part_pm_per_V": 0.51, "kinetic_energy": "48% on Cd and 48% on Te"}, {"frequency_cm-1": 168, "part_pm_per_V": 0.2, "kinetic_energy": "70% on Se and 26% on Cd"}]}, "r_pm_per_V": {"r41": 5.12}, "electrons_parts_pm_per_V": {"r41": 4.47}, "ions_parts_pm_per_V": {"r41": 0.65}, "refractive_index": 2.706}, "structure": {"cell": {"a": 6.414}, "sites": [["Cd", "4e", 0.2409, 0.2409, 0.2409], ["Te", "3c", 0, 0.5, 0.5], ["Se", "1a", 0, 0, 0]], "relaxed_in": "r²SCAN+rVV10", "starting_structure": "an ordered model of a disordered alloy, made by putting other elements into a structure from the Materials Project or the Crystallography Open Database and relaxing it with the learned potential PET-OMat"}, "ground_state": {"method": "r²SCAN+rVV10", "program": "dft", "energy_above_hull_meV_per_atom": 11, "magnetic_order": "none"}, "notes_on_the_results": {"notes": ["The electrons' response keeps r²SCAN's own gap, which is about 1.1 eV on its k-mesh, though a mesh can miss the band edges. The cell is clamped, as above its acoustic resonances, so the part that a piezoelectric strain adds is left out.", "The product n³r is largest for about the same light and field as r.", "The ratio of n³r to the clamped permittivity along the field is largest for about the same light and field as r."]}, "run_times": {"this_property": ["r²SCAN DFPT Raman tensors and χ⁽²⁾ with their ground state (8 atoms, 4×4×4 k-mesh, 9×9×9 k-mesh for the density and further k-points of its own for the field's response): 5.7 min on 16 vCPUs (AMD EPYC).", "r²SCAN+rVV10 finite-difference Γ-point phonons with their ground state (8 atoms, 5×5×5 k-mesh): 41 s on 16 vCPUs (AMD EPYC).", "r²SCAN DFPT permittivity and Born charges with their ground state (8 atoms, 5×5×5 k-mesh, 7×7×7 k-mesh for the density and further k-points of its own for the field's response): 41 s on 16 vCPUs (AMD EPYC).", "Together these used 1.9 vCPU-hours."]}}